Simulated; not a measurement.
{"formula": "GeTe", "space_group": "R3m", "property": "point defect", "of": {"defect": "F on Te's site"}, "method": {"name": "r²SCAN+rVV10 supercell at one k-point, searched from several starting structures in PBEsol, corrected for its size, and set against HSE06's band edges, with the energies of the states that are stable or nearly so from a larger supercell of 100 atoms", "program": "VASP 6.6.1, with our DFT code for the band edges and the permittivity, and pydefect 0.10.1 for the correction", "known_error": "Twenty donors' levels were 0.15 eV from measured ones on average, but the seven deeper than 0.1 eV were 0.4 off and the worst 1.4; formation energies were 0.5 eV off for Schottky and Frenkel pairs, nearly all in halides, and a like calculation of neutral oxygen vacancies was 0.8 eV off; those tests had no larger supercell."}, "notes": ["Charges from +1 to −1 were calculated, in a supercell of 50 atoms whose images lie 10.8 Å apart. There, at one mean-value k-point, away from Γ, VASP relaxed 13 defect structures with PBEsol, and then, with r²SCAN+rVV10, the best at each charge that the defect held. A relaxation stops, often at its first step in the second functional, once it is predicted to gain under 4 meV more in the first or 8 meV in the second, and that gain is counted. One that runs out of steps may have up to 50 meV left. The size correction (after Kumagai and Oba) uses a static permittivity of 39 to 104 by axis.", "F₂ is taken as no richer than at 1000 K and 1 bar, and all else is at 0 K.", "Only the nearest neighbours are listed, so longer bonds may be left out.", "The remaining notes are on the crystal's structure and ground state.", "A real form can lie above another if it is made at high pressure or temperature. DFT can also misrank two forms, as r²SCAN puts rutile above anatase, and hcp Co above bcc.", "Without spin–orbit coupling, a narrow gap in r²SCAN+rVV10 of a compound of Sb, Te, Hg or Tl can be too wide as well as too narrow."], "caution": "The crystal's structure or ground state is in some doubt; see the notes after the results.", "structure": {"cell": {"a": 4.172, "c": 10.81}, "sites": [["Ge", "3a", 0, 0, 0], ["Te", "3a", 0, 0, 0.4677]], "relaxed_in": "r²SCAN+rVV10", "starting_structure": "a calculated one from the Materials Project"}, "values": {"host_band_gap_eV": 0.73, "stable_charges": [1, -1], "transition_levels": [{"charges": "+1/-1", "above_valence_band_eV": 0.56, "below_conduction_band_eV": 0.16}], "formation_energy_with_fermi_level_at_valence_band_top_eV": {"+1": 1.25, "-1": 2.38}, "formation_energy_with_fermi_level_in_mid_gap_eV": 1.61, "growth_for_these_energies": {"favours_the_defect": "most", "chemical_potentials_from_elements_at_0_K_eV": {"F": -3.33, "Te": -0.09}, "in_equilibrium_with": ["elemental Ge", "solid Ge₃F₈ from the Materials Project"]}}, "ground_state": {"method": "r²SCAN+rVV10", "program": "our DFT code", "energy_above_hull_meV_per_atom": 24, "magnetic_order": "none"}, "notes_on_the_results": {"notes": ["Aligned by the mean electrostatic potential, HSE06's valence-band top lies 0.09 eV below r²SCAN+rVV10's, and its conduction-band bottom 0.12 eV above r²SCAN+rVV10's, whose gap is 0.52 eV with the supercell's settings. These values leave out spin–orbit coupling, which narrows the ground state's gap by 0.08 eV. Unless it is said below, a deep level stays put while those edges move, so its depth changes by that edge's shift.", "With r²SCAN+rVV10, VASP also relaxed the states that are stable or nearly so in a larger supercell, of 100 atoms whose images lie 14.0 Å apart, and corrected them likewise. That changed their energies by −0.22 eV at +1, −0.15 eV at 0 and −0.13 eV at −1. The results include those changes, while the structures and any other state's energy are the first cell's. Counting from the valence-band top, the first cell alone gave (+1/−1) at 0.52 eV. A still larger cell might move the formation energy by up to as much again, either way.", "The level (+1/−1) takes more than one electron at once (negative U), and there the charge 0 lies 0.16 eV higher by a hydrogen-like estimate.", "At a charge of +1, it has 1 Ge at 1.85 Å, where Te had 6 Ge at 2.81 to 3.23 Å, and lies 0.9 Å off the site. At a charge of −1, it has 4 Ge at 1.87 to 3.28 Å, where Te had 6 Ge at 2.81 to 3.23 Å, and lies 1.1 Å off the site, and one Ge atom has moved 1.0 Å towards the defect's site.", "The remaining notes are on the crystal's structure and ground state.", "The crystal lies 24 meV per atom above another structure of this formula, one from Alexandria in space group R-3m, whose strongest bonds, judged by their lengths, form layers."]}, "run_times": {"this_property": ["Our DFT code, r²SCAN single point, 2 runs (2 atoms): 4 s (9×9×9 k-mesh) and 7 s (196 k-points) on 4 vCPUs (Intel Xeon).", "Our DFT code, r²SCAN single point with band energies, 4 runs (2 atoms): from 4 s (432 k-points, bands at 45 k-points) to 12 s (432 k-points, bands at 249 k-points) on 4 vCPUs, summing to 24 s.", "Our DFT code, HSE06 single point with band energies (2 atoms, 7×7×7 k-mesh, bands at 8 k-points): 24 s on 16 vCPUs (AMD EPYC).", "Our DFT code, r²SCAN DFPT Γ-point phonons, permittivity and Born charges with their ground state (2 atoms, 9×9×9 k-mesh, 18×18×18 k-mesh for the density and further k-points of its own for the field's response): 2.0 min on 4 vCPUs (AMD EPYC).", "pydefect, finite-size charge corrections, 13 runs: 2 s each on 4 vCPUs (Intel Xeon), summing to 26 s.", "Its runs, timed or not, include those on the perfect crystal, and any on an element, but not those behind its hull of competing phases."]}}